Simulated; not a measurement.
{"formula": "Rb2SrZrSe4", "space_group": "P2/m", "property": "relaxed structure and formation energy", "method": {"name": "r²SCAN+rVV10", "program": "dft"}, "notes": ["A learned potential took the relaxation's first steps, and DFT finished it. No distortion of lower symmetry was looked for, except any that an order of spins or orbitals brings, so the crystal may be unstable against one.", "The hull is built from a list of measured and predicted phases of these elements, in the same method. Most of those were relaxed by a learned potential and then loosely by DFT, which in a few left the potential's cell as it was.", "In our tests the cohesive energies of 22 transition metals missed by 0.4 eV per atom on average, and a compound carries its elements' errors in proportion.", "A label such as Rb1 counts that element's sites, in the structure's order.", "Our list of phases has no other structure of this formula, so none was compared.", "The gap in r²SCAN+rVV10 is typically 20 to 30% too narrow, by our tests."], "structure": {"cell": {"a": 7.458, "b": 4.173, "c": 8.198, "beta": 106.59}, "sites": [["Rb", "1a", 0, 0, 0], ["Rb", "1e", 0.5, 0.5, 0], ["Sr", "1f", 0, 0.5, 0.5], ["Zr", "1g", 0.5, 0, 0.5], ["Se", "2m", 0.2697, 0, 0.6992], ["Se", "2n", 0.2955, 0.5, 0.3077]], "relaxed_in": "r²SCAN+rVV10", "before_relaxation": {"source": "a calculated one from the Alexandria database", "space_group": "P2/m", "cell": {"a": 7.548, "b": 4.225, "c": 8.304, "beta": 106.69}, "sites": [["Rb", "1a", 0, 0, 0], ["Rb", "1e", 0.5, 0.5, 0], ["Sr", "1f", 0, 0.5, 0.5], ["Zr", "1g", 0.5, 0, 0.5], ["Se", "2m", 0.2701, 0, 0.6974], ["Se", "2n", 0.2965, 0.5, 0.3092]]}}, "values": {"formation_energy_eV_per_atom": -1.749, "energy_above_hull_meV_per_atom": 37, "cohesive_energy_eV_per_atom": 4.3, "band_gap_eV": 1.11, "gap_is_direct": true, "least_direct_gap_eV": 1.11, "density_g_per_cm3": 4.52, "volume_Å3_per_atom": 30.57, "magnetic_order": "none", "dimensions_of_bonding": 3, "is_polar": false, "nearest_neighbours_Å": {"Zr–Se": 2.69, "Sr–Se": 3.03, "Rb–Se": 3.3}, "neighbours": {"Rb1": "6 Se (4 at 3.52 and 2 at 3.60 Å) [RbSe₆ octahedron, angles 73 to 107°]", "Rb2": "6 Se (2 at 3.30 and 4 at 3.31 Å)", "Sr": "6 Se (4 at 3.03 and 2 at 3.05 Å) [SrSe₆ octahedron, angles 79 to 101°]", "Zr": "6 Se (2 at 2.69 and 4 at 2.79 Å) [ZrSe₆ octahedron, angles 83 to 97°]", "Se1": "1 Zr at 2.69 Å, 2 Sr at 3.03 Å and 3 Rb (2 at 3.31 and 1 at 3.60 Å)", "Se2": "2 Zr at 2.79 Å, 1 Sr at 3.05 Å and 3 Rb (1 at 3.30 and 2 at 3.52 Å)"}, "lowest_mixture_of_other_formulas": [{"formula": "Rb2ZrSe3", "space_group": "Cmcm", "share_of_atoms": 0.75, "formation_energy_eV_per_atom": -1.586, "structure_is_by_analogy": true}, {"formula": "SrSe", "space_group": "Fm-3m", "share_of_atoms": 0.25, "formation_energy_eV_per_atom": -2.388, "structure_is_from": "the Materials Project"}], "energy_above_that_mixture_meV_per_atom": 37}, "notes_on_the_results": {"notes": ["Through its 6 Se, Sr shares edges with 2 Sr and 4 Zr. Through its 6 Se, Zr shares edges with 4 Sr and 2 Zr. That count leaves out Rb.", "The formation energy is relative to bcc Rb, fcc Sr (ferromagnetic in r²SCAN+rVV10, unlike the real metal; the moments lower that metal by about 8 meV per Sr atom), ω-Zr (lower in r²SCAN+rVV10 than its usual form) and trigonal Se.", "No moments survive from a start with parallel spins.", "The band gap is direct, at Γ."], "on_the_method": {"known_error": "On compounds with a large volume per atom in our tests, it missed measured formation enthalpies by 0.06 eV per atom and volumes by 1.7% on average. Its competing phases and elements may have used any of our builds. Put on one zero, their energies agreed within 0.13 meV per atom in nine of ten, but about one magnetic run in fifty ended in another state."}}, "run_times": {"relaxation_and_ground_state": ["The learned potential PET-MAD, first guess at the structure, which DFT may not use (8 atoms): 16 s on 4 vCPUs (AMD EPYC).", "r²SCAN+rVV10 single point, 2 runs (8 atoms): 7 s (36 k-points, spin-polarised) and 8 s (168 k-points) on 4 vCPUs (AMD EPYC).", "r²SCAN+rVV10 relaxation (8 atoms, 36 k-points, 5 steps): 7 s on 4 vCPUs (AMD EPYC).", "r²SCAN+rVV10 single point with band energies (8 atoms, 36 k-points, bands at 100 k-points): 5 s on 16 vCPUs (AMD EPYC).", "r²SCAN+rVV10 single point with band energies (8 atoms, 36 k-points, bands at 5 k-points): 4 s on 4 vCPUs (AMD EPYC).", "Together these used 4.1 vCPU-minutes."]}}